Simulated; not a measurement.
{"material": "Immm Nb₃B₄(001) on Fm-3m Pd(110)", "family": "joints between two conductors", "design": {"substrate": "Pd", "film": "Nb3B4", "fit": 1}, "method": "One abrupt interface between two stoichiometric slabs in vacuum, at 0 K, with the film strained to the substrate. Indices are on the axes of each space group's standard setting. Each crystal was relaxed beforehand in r²SCAN+rVV10 in VASP. The learned potential PET-MAD ranked its faces and endings, and with D3 chose the arrangement, and but for magnetic metals and some other magnets set the film's thinning and inner displacements and each slab's far face, which DFT holds as they are. r²SCAN+rVV10 in our DFT code (PAW, 480 eV, dipole correction) relaxed up to 6 Å on each side of the interface, and the same atoms of each slab alone, for up to three pairs of endings. The values are those of the pair with the highest work of separation less the cost of its two cuts, which is the potential's less what the bare slabs gain in DFT.", "check_against_measurements": {"summary": "The works were compared with published values for 30 pairs. The 6 pairs of solid elements, whose values rest on estimated surface energies, were 0.27 J/m² off (root mean square), but the 24 of a metal on a carbide, nitride or boride, mostly measured as liquid drops and then raised by 28% (the median by which the solid metals' calculated surface energies exceed their liquids' measured surface tensions), were 1.3 J/m² too high on average, and their differences hardly beat predicting none (1.15 against 1.26 J/m²). The work functions of 41 faces, nearly all of elements, were 0.31 eV off, and 0.11 eV too low on average. Works between other compounds, and the distance, are unchecked. About a fifth of the library was added after this comparison: most of its magnets, ordered alloys and semimetals, every crystal of over 24 atoms, and those with Pr, Nd or a noble gas.", "properties": {"work of separation": {"bar": "missed, with an error in a change of 1.18 J/m², against a bar of 0.45 and 1.44 for predicting no change", "least_change_taken_as_resolved": "1.45 J/m²"}, "contact potential": {"bar": "missed, with an error in a change of 0.41 eV, against a bar of 0.30 and 0.82 for predicting no change", "least_change_taken_as_resolved": "0.45 eV"}}}, "warnings": ["Nothing tests how far the two crystals would react in time, or whether this interface could be grown. Other faces, endings or oxygen contents can give very different values."], "caution": "Some of these results are doubtful; see the notes after them.", "substrate": {"formula": "Pd", "space_group": "Fm-3m", "lattice_lengths_A": [3.897, 3.897, 3.897], "face": "(110)", "cells_in_the_ending": 1, "outer_planes_before_relaxing": "Pd, Pd at 1.4 Å, Pd at 2.8 Å", "bare_work_function_eV": 4.87}, "film": {"formula": "Nb3B4", "space_group": "Immm", "lattice_lengths_A": [3.141, 3.298, 14.069], "face": "(001)", "cells_in_the_ending": 1, "outer_planes_before_relaxing": "Nb, B at 0.7 Å, B at 1.7 Å, Nb at 2.6 Å", "on_the_relaxed_bare_face": "each element's outermost atom lies at a depth of 0.0 Å for Nb and 0.7 Å for B", "note": "The lattice lengths are the unstrained crystal's, and the bare levels the strained film's.", "bare_work_function_eV": 3.91}, "fit": "6 cells of Nb₃B₄(001) on 6 of Pd(110), with [010] along [1-1-1], in 64.4 Å² and 138 atoms; the film is strained by +2.3% and +1.3% in the plane and −0.7% along its normal", "values": {"work_of_separation_J_per_m2": 4.93, "shortest_distance_across_A": 2.21, "contact_potential_eV": -0.96}, "standard_errors": {}, "definitions": {"work_of_separation_J_per_m2": "The energy to part the interface into two relaxed slabs, with the film still strained.", "shortest_distance_across_A": "The shortest distance between an atom of the substrate and one of the film.", "contact_potential_eV": "The film's work function less the substrate's, on the bare faces that join."}, "search": ["the learned potential PET-MAD, with D3's dispersion, relaxed 32 placings, and has a work of separation of 5.07 J/m² for this one", "Nb₃B₄ ends, before relaxing and in one cell of its face, in Nb, B at 0.7 Å, B at 1.7 Å, Nb at 2.6 Å"], "other_endings": [], "bonding": "shortest distance across 2.21 Å (B–Pd, the film's atom first); contacts within 1.17 times their covalent radii and 0.7 Å of both atoms' shortest: B–Pd 7.8 per nm² at 2.21–2.28 Å, Nb–Pd 34.1 per nm² at 2.56–3.03 Å", "structure": {"cell_A": [[5.512, 3.897, 0.0], [-5.512, 7.794, 0.0], [0.0, 0.0, 38.4]], "symbols": "Pd Pd Pd Pd Pd Pd Pd Pd Pd Pd Pd Pd Pd Pd Pd Pd Pd Pd Pd Pd Pd Pd Pd Pd Pd Pd Pd Pd Pd Pd Pd Pd Pd Pd Pd Pd Pd Pd Pd Pd Pd Pd Pd Pd Pd Pd Pd Pd Pd Pd Pd Pd Pd Pd Nb B B Nb B B Nb Nb B B Nb B B Nb Nb B B Nb B B Nb Nb B B Nb B B Nb Nb B B Nb B B Nb Nb B B Nb B B Nb Nb B B Nb B B Nb Nb B B Nb B B Nb Nb B B Nb B B Nb Nb B B Nb B B Nb Nb B B Nb B B Nb Nb B B Nb B B Nb", "substrate_atoms": 54, "positions_from_the_learned_potential_A": [[-2.75, 3.9, 6.84], [-1.37, 5.85, 8.11], [-2.75, 3.9, 9.53], [-1.38, 5.85, 10.9], [-2.76, 3.9, 12.25], [-1.37, 5.81, 13.62], [-2.75, 3.99, 15.12], [-1.22, 5.96, 16.31], [-2.51, 4.9, 18.11], [-2.75, 7.79, 6.84], [-1.37, 9.74, 8.11], [-2.75, 7.8, 9.53], [-1.38, 9.74, 10.9], [-2.76, 7.79, 12.25], [-1.38, 9.74, 13.69], [-2.82, 7.73, 15.01], [4.37, 3.18, 17.19], [-1.6, 8.51, 17.18], [-5.5, 7.79, 6.84], [1.38, 1.95, 8.11], [-5.51, 7.8, 9.53], [1.38, 1.95, 10.9], [0.0, 0.0, 12.25], [1.39, 1.96, 13.63], [0.06, 0.07, 15.01], [1.69, 2.11, 16.48], [-4.12, 7.8, 18.02], [0.01, 3.9, 6.84], [1.38, 5.85, 8.11], [0.01, 3.9, 9.53], [1.38, 5.85, 10.9], [0.0, 3.9, 12.25], [1.38, 5.84, 13.54], [-0.01, 3.79, 15.13], [1.37, 5.84, 16.12], [-0.23, 2.94, 18.09], [0.01, 7.79, 6.84], [-4.13, 5.85, 8.11], [0.01, 7.8, 9.53], [-4.13, 5.85, 10.9], [0.0, 7.79, 12.25], [1.37, 9.74, 13.63], [-0.03, 7.82, 14.93], [1.08, 9.59, 16.47], [0.55, 7.24, 18.06], [2.76, 3.9, 6.84], [-1.37, 1.95, 8.11], [2.76, 3.9, 9.53], [-1.38, 1.95, 10.9], [2.76, 3.9, 12.25], [-1.38, 1.98, 13.62], [2.79, 3.87, 14.93], [3.97, 5.73, 16.32], [2.22, 4.47, 18.07], [-1.37, 9.75, 31.56], [4.6, 4.23, 30.87], [0.0, 10.73, 29.94], [3.22, 3.26, 29.05], [3.68, 5.53, 28.15], [1.84, 2.28, 27.2], [2.3, 4.56, 26.49], [4.6, 4.23, 24.66], [-1.37, 9.75, 23.95], [3.22, 3.26, 23.0], [-2.76, 8.77, 22.09], [3.22, 3.25, 21.21], [2.29, 4.54, 20.34], [1.95, 2.24, 19.48], [-4.13, 7.81, 31.56], [1.84, 2.28, 30.87], [-2.75, 8.78, 29.94], [0.46, 1.31, 29.05], [0.92, 3.58, 28.15], [4.6, 4.23, 27.2], [-0.45, 2.61, 26.49], [1.84, 2.28, 24.66], [-4.13, 7.81, 23.95], [0.47, 1.31, 22.99], [0.01, 10.74, 22.09], [0.49, 1.32, 21.18], [-0.43, 2.62, 20.31], [4.58, 4.25, 19.52], [2.3, 4.56, 31.56], [2.76, 6.83, 30.87], [3.68, 5.53, 29.94], [1.38, 5.86, 29.05], [1.84, 8.13, 28.15], [0.0, 4.88, 27.2], [0.46, 7.16, 26.49], [2.76, 6.83, 24.66], [2.3, 4.56, 23.95], [1.38, 5.86, 23.01], [0.93, 3.58, 22.08], [1.38, 5.86, 21.23], [0.48, 7.18, 20.34], [-0.02, 4.97, 19.57], [-0.45, 2.61, 31.56], [0.0, 4.88, 30.87], [0.92, 3.58, 29.94], [-1.37, 3.91, 29.05], [-0.92, 6.18, 28.15], [2.76, 6.83, 27.2], [-2.29, 5.21, 26.49], [0.01, 4.88, 24.66], [-0.45, 2.61, 23.95], [-1.37, 3.91, 23.0], [3.68, 5.53, 22.1], [-1.37, 3.91, 21.21], [-2.32, 5.2, 20.32], [2.79, 6.74, 19.57], [0.46, 7.16, 31.56], [0.92, 9.43, 30.87], [1.84, 8.13, 29.94], [-0.45, 8.46, 29.05], [0.0, 10.73, 28.15], [-1.83, 7.48, 27.2], [-1.37, 9.75, 26.49], [0.92, 9.43, 24.66], [0.46, 7.16, 23.95], [-0.45, 8.46, 23.0], [-0.92, 6.19, 22.1], [-0.46, 8.46, 21.21], [-1.37, 9.75, 20.35], [-1.81, 7.47, 19.52], [-2.29, 5.21, 31.56], [-1.83, 7.48, 30.87], [-0.92, 6.18, 29.94], [-3.21, 6.51, 29.05], [-2.75, 8.78, 28.15], [0.92, 9.43, 27.2], [-4.13, 7.81, 26.49], [-1.83, 7.48, 24.66], [-2.29, 5.21, 23.95], [-3.22, 6.5, 22.99], [1.84, 8.13, 22.08], [-3.24, 6.49, 21.18], [-4.13, 7.8, 20.3], [0.81, 9.47, 19.48]], "relaxed_positions_A": [[-2.75, 3.9, 6.84], [-1.37, 5.85, 8.11], [-2.75, 3.9, 9.53], [-1.38, 5.85, 10.9], [-2.76, 3.9, 12.25], [-1.37, 5.82, 13.61], [-2.75, 3.99, 15.11], [-1.23, 5.94, 16.28], [-2.46, 4.97, 18.18], [-2.75, 7.79, 6.84], [-1.37, 9.74, 8.11], [-2.75, 7.8, 9.53], [-1.38, 9.74, 10.9], [-2.76, 7.79, 12.25], [-1.38, 9.74, 13.68], [-2.81, 7.76, 15.02], [4.37, 3.19, 17.21], [-1.61, 8.51, 17.21], [-5.5, 7.79, 6.84], [1.38, 1.95, 8.11], [-5.51, 7.8, 9.53], [1.38, 1.95, 10.9], [0.0, 0.0, 12.25], [1.38, 1.95, 13.65], [0.06, 0.04, 15.02], [1.63, 2.12, 16.5], [-4.13, 7.8, 18.09], [0.01, 3.9, 6.84], [1.38, 5.85, 8.11], [0.01, 3.9, 9.53], [1.38, 5.85, 10.9], [0.0, 3.9, 12.25], [1.38, 5.85, 13.55], [0.0, 3.81, 15.11], [1.38, 5.85, 16.12], [-0.29, 2.85, 18.17], [0.01, 7.79, 6.84], [-4.13, 5.85, 8.11], [0.01, 7.8, 9.53], [-4.13, 5.85, 10.9], [0.0, 7.79, 12.25], [1.38, 9.74, 13.65], [-0.03, 7.84, 14.95], [1.13, 9.58, 16.5], [0.54, 7.21, 18.1], [2.76, 3.9, 6.84], [-1.37, 1.95, 8.11], [2.76, 3.9, 9.53], [-1.38, 1.95, 10.9], [2.76, 3.9, 12.25], [-1.38, 1.98, 13.61], [2.79, 3.85, 14.95], [3.99, 5.75, 16.29], [2.22, 4.49, 18.1], [-1.37, 9.75, 31.63], [4.59, 4.23, 30.94], [0.0, 10.73, 30.01], [3.22, 3.26, 29.12], [3.68, 5.53, 28.22], [1.84, 2.28, 27.27], [2.3, 4.56, 26.56], [4.6, 4.23, 24.73], [-1.37, 9.75, 24.02], [3.22, 3.25, 23.07], [-2.76, 8.77, 22.15], [3.22, 3.25, 21.26], [2.29, 4.53, 20.38], [1.97, 2.24, 19.51], [-4.13, 7.8, 31.63], [1.84, 2.28, 30.94], [-2.75, 8.78, 30.01], [0.46, 1.31, 29.12], [0.92, 3.58, 28.22], [4.6, 4.23, 27.27], [-0.46, 2.61, 26.56], [1.84, 2.28, 24.73], [-4.13, 7.8, 24.02], [0.47, 1.31, 23.05], [0.02, 10.73, 22.15], [0.49, 1.32, 21.22], [-0.41, 2.61, 20.37], [4.56, 4.21, 19.55], [2.3, 4.56, 31.63], [2.76, 6.83, 30.94], [3.68, 5.53, 30.01], [1.38, 5.85, 29.12], [1.84, 8.13, 28.22], [0.0, 4.88, 27.27], [0.46, 7.15, 26.56], [2.76, 6.83, 24.73], [2.3, 4.55, 24.02], [1.38, 5.85, 23.07], [0.93, 3.58, 22.14], [1.38, 5.85, 21.27], [0.48, 7.17, 20.38], [-0.02, 4.96, 19.61], [-0.46, 2.61, 31.63], [0.0, 4.88, 30.94], [0.92, 3.58, 30.01], [-1.37, 3.91, 29.12], [-0.92, 6.18, 28.22], [2.76, 6.83, 27.27], [-2.29, 5.2, 26.56], [0.0, 4.88, 24.73], [-0.45, 2.61, 24.01], [-1.37, 3.91, 23.06], [3.69, 5.53, 22.16], [-1.37, 3.91, 21.25], [-2.33, 5.2, 20.37], [2.79, 6.74, 19.61], [0.46, 7.15, 31.63], [0.92, 9.43, 30.94], [1.84, 8.13, 30.01], [-0.46, 8.45, 29.12], [0.0, 10.73, 28.22], [-1.83, 7.48, 27.27], [-1.37, 9.75, 26.56], [0.92, 9.43, 24.73], [0.46, 7.16, 24.02], [-0.45, 8.45, 23.07], [-0.92, 6.18, 22.16], [-0.45, 8.46, 21.26], [-1.37, 9.75, 20.41], [-1.8, 7.5, 19.55], [-2.29, 5.2, 31.63], [-1.84, 7.48, 30.94], [-0.92, 6.18, 30.01], [-3.21, 6.5, 29.12], [-2.75, 8.78, 28.22], [0.92, 9.43, 27.27], [-4.13, 7.8, 26.56], [-1.83, 7.48, 24.73], [-2.3, 5.2, 24.01], [-3.22, 6.5, 23.05], [1.83, 8.13, 22.14], [-3.23, 6.49, 21.22], [-4.13, 7.8, 20.35], [0.79, 9.47, 19.51]], "largest_force_eV_per_A": 0.022}, "notes_on_the_results": {"warnings": ["The joined cell has rearranged, moving an atom of Pd in Pd by 1.5 Å, and another search could end elsewhere."]}, "run_times": ["structure search with the learned potential PET-MAD and D3 (138 atoms): 397 s on 16 vCPUs (AMD EPYC).", "r²SCAN+rVV10 relaxation of a slab in our DFT code, 3 runs (54 to 138 atoms): 39 to 422 s each on 16 vCPUs (AMD EPYC, Intel Xeon).", "r²SCAN+rVV10 single point of a slab in our DFT code, 3 runs (54 to 138 atoms): 34 to 338 s each on 16 vCPUs (AMD EPYC)."]}